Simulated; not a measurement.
{"formula": "Rb2LaCeS4", "space_group": "P2/m", "property": "magnetic ground state among collinear orders", "method": {"name": "r²SCAN+rVV10", "program": "dft", "known_error": "On compounds of Ce, Yb and the actinides in our tests, it told rightly whether a magnet has a net moment or is an antiferromagnet in 29 of 41, and gave moments to 30 of 43 that have no magnetic order. Its competing phases and elements may have used any of our builds. Put on one zero, their energies agreed within 0.13 meV per atom in nine of ten, but about one magnetic run in fifty ended in another state."}, "notes": ["The moments are spins alone, and a site's is that within a sphere whose radius is about 0.4 of its atom's shortest bond.", "r²SCAN leaves the 4f electron of trivalent Ce at the Fermi level, which can make an insulator a metal. A partly filled 4f shell has several states in r²SCAN, and a calculation can end in one that is up to 0.1 eV per atom above the lowest.", "The moment on Ce is the spin alone, without the orbital moment, which opposes the spin and is usually larger."], "caution": "Some of these results are doubtful; see the notes after them.", "values": {"magnetic_order": "ferromagnetic", "kind_of_order_is_decided_in_this_method": false, "net_moment_μB_per_formula_unit": 1.0, "magnetisation_T": 0.049, "site_moments_μB": {"Ce": 1.0}, "list_of_orders": [{"order": "spins opposed in none of the Ce–Ce pairs at 4.27 Å, none at 7.39 Å and all at 7.98 Å", "energy_meV_per_magnetic_atom": 0.0}, {"order": "spins opposed in none of the Ce–Ce pairs at 4.27 Å, all at 7.39 Å and none at 7.98 Å", "energy_meV_per_magnetic_atom": 0.0}, {"order": "parallel spins", "energy_meV_per_magnetic_atom": 0}, {"order": "spins opposed in none of the Ce–Ce pairs at 4.27 Å, all at 7.39 Å and all at 7.98 Å", "energy_meV_per_magnetic_atom": 0.0}, {"order": "spins opposed in all of the Ce–Ce pairs at 4.27 Å, none at 7.39 Å and none at 7.98 Å", "energy_meV_per_magnetic_atom": 0.1}]}, "structure": {"cell": {"a": 7.394, "b": 4.271, "c": 7.984, "beta": 108}, "sites": [["Rb", "1a", 0, 0, 0], ["Rb", "1e", 0.5, 0.5, 0], ["La", "1f", 0, 0.5, 0.5], ["Ce", "1g", 0.5, 0, 0.5], ["S", "2m", 0.236, 0, 0.7006], ["S", "2n", 0.2692, 0.5, 0.3003]], "relaxed_in": "r²SCAN+rVV10", "starting_structure": "a calculated one from the Alexandria database"}, "ground_state": {"method": "r²SCAN+rVV10", "program": "dft", "energy_above_hull_meV_per_atom": 0}, "notes_on_the_results": {"notes": ["By their coarse meshes of k-points, the list's energies can be several meV off.", "The lowest orders that were compared lie within 1 meV per magnetic atom of each other, so in this method the crystal would order only below about 10 K, if at all, unless other pairs of spins couple more strongly.", "The magnetic order is undecided, since the lowest states are too close to rank with confidence. One of them has opposed spins and no net moment, and the values are for another.", "This is the lowest state found from nine collinear starts. The list's distances and energies, per Ce, are from rougher runs with fewer k-points, on the structure relaxed from parallel spins. With the full k-points, and relaxed only where that promised a gain, the best other state lies 0.6 meV per Ce higher. In the rougher runs, an opposed order at +0.2 meV per Ce has a gap in r²SCAN+rVV10 that is 0.06 eV wider than parallel spins'. The list leaves out further states, from +0.1 up.", "Beside the open 4f shell of trivalent Ce, the gap in r²SCAN+rVV10 usually opens at the 4f levels, and one of this size was typically a third of HSE06's in our tests."]}}